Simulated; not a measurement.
{"formula": "Rb2Np(PO4)2", "space_group": "P-3", "property": "magnetic ground state among collinear orders", "method": {"name": "r²SCAN+U (U = 1 eV on Np)", "program": "dft", "known_error": "Our tests don't give its error for the magnetic order of a compound of Np or Pu, and it can choose the wrong order, or give one to a crystal that really has none."}, "notes": ["The moments are spins alone, and a site's is that within a sphere whose radius is about 0.4 of its atom's shortest bond.", "The values with spin–orbit coupling rest on a further run, with no atom moved and the spins started along c. All the others leave it out. A small change in an actinide's spin doesn't show that the coupling matters little.", "The moments on neptunium are the spins alone, without the orbital moment, which opposes the spin and is usually as large or larger. The real moments on neptunium, and their order, may be quite different, or they may vanish."], "caution": "Some of these results are doubtful; see the notes after them.", "values": {"magnetic_order": "ferromagnetic", "kind_of_order_is_decided_in_this_method": false, "net_moment_μB_per_formula_unit": 3.0, "magnetisation_T": 0.15, "site_moments_μB": {"Np": 2.63}, "with_spin_orbit": {"sizes_of_spin_moments_μB": {"Np": 2.5}, "net_spin_moment_μB_per_formula_unit": 2.87}, "without_it_on_the_same_k_points": {"sizes_of_spin_moments_μB": {"Np": 2.63}, "net_spin_moment_μB_per_formula_unit": 3.0}, "list_of_orders": [{"order": "spins opposed in none of the Np–Np pairs at 5.33 Å and all at 9.59 Å", "energy_meV_per_magnetic_atom": -0.2}, {"order": "parallel spins", "energy_meV_per_magnetic_atom": 0}, {"order": "spins opposed in 2/3 of the Np–Np pairs at 5.33 Å and none at 9.59 Å", "energy_meV_per_magnetic_atom": 0.2}, {"order": "spins opposed in 2/3 of the Np–Np pairs at 5.33 Å and all at 9.59 Å", "energy_meV_per_magnetic_atom": 0.3}]}, "structure": {"cell": {"a": 5.332, "c": 9.593}, "sites": [["Rb", "2d", "1/3", "2/3", 0.3544], ["Np", "1a", 0, 0, 0], ["P", "2d", "1/3", "2/3", 0.8043], ["O", "2d", "1/3", "2/3", 0.6466], ["O", "6g", 0.0871, 0.3735, 0.8607]], "relaxed_in": "r²SCAN+U (U = 1 eV on Np)", "starting_structure": "a guess, made by putting other elements into another crystal's structure, and relaxing or resizing it with learned potentials"}, "ground_state": {"method": "r²SCAN+U", "program": "dft", "energy_above_hull_meV_per_atom": 0}, "notes_on_the_results": {"notes": ["By their coarse meshes of k-points, the list's energies can be several meV off.", "The lowest orders that were compared lie within 1 meV per magnetic atom of each other, so in this method the crystal would order only below about 10 K, if at all, unless other pairs of spins couple more strongly.", "The magnetic order is undecided, since the lowest states are too close to rank with confidence. One of them has opposed spins and no net moment, and the values are for another.", "This is the lowest state found from five collinear starts. The list's distances and energies, per Np, are from rougher runs with fewer k-points, on the structure relaxed from parallel spins. With the full k-points, and relaxed only where that promised a gain, the best other state lies within 0.1 meV per Np of it. In the rougher runs, an opposed order at +0.2 meV per Np has a gap in r²SCAN+U that is 0.10 eV wider than parallel spins'. The list leaves out the state without moments, which lies at +2745.", "The electrons with a U may settle in several states, and this is the lowest that a search found in this cell. A run that starts from free atoms' orbitals, with high parallel spins, ends instead in a metal. That lies 66 meV per atom above the lowest state that a search of the orbitals finds, with both on a starting guess that a learned potential had relaxed and DFT hadn't."]}}